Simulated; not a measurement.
{"formula": "CaAgZn2Ga2", "space_group": "P-3m1", "property": "relaxed structure and formation energy", "method": {"name": "r²SCAN", "program": "dft", "known_error": "On alloys and other crystals with few anions or none in our tests, it missed measured formation enthalpies by 0.05 eV per atom and volumes by 1.5% on average. Its competing phases and elements may have used any of our builds. Put on one zero, their energies agreed within 0.13 meV per atom in nine of ten, but about one magnetic run in fifty ended in another state."}, "notes": ["A learned potential took the relaxation's first steps, and DFT finished it. No distortion of lower symmetry was looked for, except any that an order of spins or orbitals brings, so the crystal may be unstable against one.", "The hull is built from a list of measured and predicted phases of these elements, in the same method. Most of those were relaxed by a learned potential and then loosely by DFT, which in a few left the potential's cell as it was.", "In our tests the cohesive energies of 22 transition metals missed by 0.4 eV per atom on average, and a compound carries its elements' errors in proportion.", "The states at the Fermi level are averaged over about 0.1 eV.", "The formation energy is relative to fcc Ca, fcc Ag, hcp Zn and α-Ga.", "Our list of phases has no other structure of this formula, so none was compared."], "structure": {"cell": {"a": 4.322, "c": 6.987}, "sites": [["Ca", "1a", 0, 0, 0], ["Ag", "1b", 0, 0, 0.5], ["Zn", "2d", "1/3", "2/3", 0.3103], ["Ga", "2d", "1/3", "2/3", 0.7201]], "relaxed_in": "r²SCAN", "before_relaxation": {"source": "a calculated one from the Alexandria database", "space_group": "P-3m1", "cell": {"a": 4.371, "c": 7.041}, "sites": [["Ca", "1a", 0, 0, 0], ["Ag", "1b", 0, 0, 0.5], ["Zn", "2d", "1/3", "2/3", 0.3021], ["Ga", "2d", "1/3", "2/3", 0.7238]]}}, "values": {"formation_energy_eV_per_atom": -0.254, "energy_above_hull_meV_per_atom": 89, "cohesive_energy_eV_per_atom": 2.52, "band_gap_eV": 0.0, "states_at_fermi_level_per_eV_per_atom": 0.32, "unenhanced_sommerfeld_coefficient_mJ_per_K2_per_mol_of_atoms": 0.75, "density_g_per_cm3": 6.14, "volume_Å3_per_atom": 18.84, "magnetic_order": "none", "dimensions_of_bonding": 3, "is_polar": false, "nearest_neighbours_Å": {"Zn–Ga": 2.5, "Ag–Zn": 2.83, "Ca–Ga": 3.17}, "neighbours": {"Ca": "6 Ga at 3.17 Å, 6 Zn at 3.31 Å and 2 Ag at 3.49 Å", "Ag": "6 Zn at 2.83 Å, 6 Ga at 2.93 Å and 2 Ca at 3.49 Å", "Zn": "4 Ga (3 at 2.50 and 1 at 2.86 Å), 3 Ag at 2.83 Å and 3 Ca at 3.31 Å", "Ga": "4 Zn (3 at 2.50 and 1 at 2.86 Å), 3 Ag at 2.93 Å and 3 Ca at 3.17 Å"}, "shortest_distances_of_other_pairs_Å": {"Zn–Zn": 3.64, "Ga–Ga": 3.96}, "lowest_mixture_of_other_formulas": [{"formula": "CaZn2Ga2", "space_group": "I4/mmm", "share_of_atoms": 0.521, "formation_energy_eV_per_atom": -0.409, "structure_is_from": "Alexandria"}, {"formula": "CaAg8Zn4", "space_group": "I4/mmm", "share_of_atoms": 0.271, "formation_energy_eV_per_atom": -0.14, "structure_is_from": "OQMD"}, {"formula": "CaZnGa3", "space_group": "I-4m2", "share_of_atoms": 0.208, "formation_energy_eV_per_atom": -0.438, "structure_is_from": "Alexandria"}], "energy_above_that_mixture_meV_per_atom": 89}, "notes_on_the_results": {"notes": ["No lower state came from starting with parallel spins."]}, "run_times": {"relaxation_and_ground_state": ["The learned potential PET-MAD, first guess at the structure, which DFT may not use (6 atoms): 12 s on 4 vCPUs (Intel Xeon).", "r²SCAN single point, 5 runs (6 atoms): from 5 s (108 k-points, spin-polarised) to 8 s (972 k-points) on 4 vCPUs (AMD EPYC), summing to 29 s.", "r²SCAN relaxation (6 atoms, 450 k-points, 5 steps): 13 s on 4 vCPUs (AMD EPYC).", "r²SCAN relaxation (6 atoms, 972 k-points, 4 steps): 11 s on 16 vCPUs (AMD EPYC).", "r²SCAN single point with band energies (6 atoms, 450 k-points, bands at 254 k-points): 14 s on 4 vCPUs (AMD EPYC).", "Together these used 7.5 vCPU-minutes."]}}